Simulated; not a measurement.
{"title": "A matched pair for the selective deposition of Mo: Mo(CO)₆, with tBuCOOH as the inhibitor, on TiN(100) and on SiO₂", "precursor": "Mo(CO)₆ [hexacarbonylmolybdenum]", "inhibitor": "tBuCOOH [pivalic acid]", "co-reactant": "H₂ [hydrogen]", "series": ["Selective deposition: each precursor, after tBuCOOH [pivalic acid], on two surfaces. The first is bare TiN(100), and the second is amorphous SiO₂ with 4.1 OH per nm²", "Selective deposition: Mo(CO)₆ [hexacarbonylmolybdenum], after each inhibitor, on two surfaces. The first is bare TiN(100), and the second is amorphous SiO₂ with 4.1 OH per nm²"], "method": "Plane-wave PAW DFT, on periodic slabs. Learned potentials quenched any glass and proposed the poses and paths, and r²SCAN+rVV10 refined the lowest, so it gives the structures, bond lengths and charges. The other functionals' energies are single points on those structures, with hybrids only where the slab has a gap. A lower pose or path may exist, and only a few sorts of first reaction were searched. On a layer those were up to three sorts at what is left of the surface, and one attack on the inhibitor.", "known_errors": "Such calculations failed our test of whether they predict a measured selectivity. A kinetic rule, which we fixed beforehand, turned their energies into a call of growth on one surface, on the other, or with no selectivity. It was right for 22 of 50 published cases (44%), where always saying “no selectivity” is right for 25. Of the 25 selective cases it got 6 and had 3 backwards, and it called 9 of the other 25 selective. Where all the functionals agreed it was right for 19 of 38. On 24 further cases it got 11, as does that same guess. This tests the slabs, the energies and that rule together, and says nothing of any one energy's accuracy. The simpler comparisons of rates that are given here weren't tested themselves, and neither they nor the methods' agreement should be read as a forecast of whether or where a film grows. Each surface is one small, ideal patch, which is taken to stay as it is. A rate is that of the most reactive site that was found, however scarce, so a face with few such sites can seem as reactive as one with many. Steps, grain boundaries, dirt, later reactions, the precursor's decomposition in the gas and the growth of nuclei are left out, so a ratio of first steps' rates isn't a film's selectivity. This method's transition states missed our check against measurements: r²SCAN+rVV10 put 18 of 19, mostly of small molecules on silicon and metals, lower against the gas than experiments do, and was off by 0.38 eV on average (76% of their mean size, or 3.7 decades in a rate at 250 °C), and rev-vdW-DF2 by 0.30 eV (59%). A second check judged r²SCAN+rVV10's mean errors by pass marks that we fixed beforehand. Its measurements are mostly of small molecules, and its desorptions mostly of weakly bound ones, near 200 K. The 55 free-energy barriers to desorption from metals were 22% off, mostly too high, which passes, but is no better than guessing one value for all (rev-vdW-DF2 was 30% off, mostly too low, and misses). Without Au and Ag r²SCAN+rVV10's error is 32%, which would miss. The 31 on bare oxides and graphite were 18% off, which passes (rev-vdW-DF2 was 29% off, and misses). The 20 prefactors of desorption were 1.5 decades off, mostly too high, which only just passes, but is no better than guessing one value for all. The 16 free-energy barriers to a first reaction on metals were 26% off, mostly too low, which misses (rev-vdW-DF2 was 26% off, mostly too low, and misses). The 14 free-energy barriers to a layer's decomposition on metals were 51% off, mostly too high, which misses, and is no better than guessing one value for all (rev-vdW-DF2 was 50% off, and misses). The worst was four times too high, in a perfect layer that left its fragments no free site, and 3 more layers gave no value. The 10 chances that a precursor reacts at a collision were 4.2 decades off, too high in 8, which misses, and is no better than guessing one value for all (rev-vdW-DF2 was 4.0 decades off, too high in 8, and misses). About half of those references are our estimates from the dose that saturates a face, whereas the calculation is for its best site. The 12 chances that H₂ or CH₄ reacts at a collision with a metal were 1.6 decades off, too high in 12, which passes (rev-vdW-DF2 was 1.0 decades off, too high in 10, and passes). The 43 full layers' densities were 27% off, which misses. On metals the outcome was right for 42 of 43 molecules that react on heating, and 18 of 27 that leave whole, which misses. Another 5 of its slowest cases hadn't ended. No rate was checked for a precursor of Mo, Ru or Hf, on a native oxide, or for any precursor on a layer. The SiO₂ slab isn't in its lowest form. The values here count from the slab as it was prepared, unless they say otherwise.", "definitions": "Energies are electronic ones, in eV, with no zero-point term. A binding energy, a top and a reaction energy count from the surface and the molecule apart, and are negative where they lie lower. A reaction's top is its highest saddle, or what stands in for one, and its products may lie higher still. Its barrier is that top above the whole molecule's bound state, as it's given. No barrier was searched between that state and the gas or a path's start, so the desorption barrier is taken as the binding's size. A reaction's values are those of the site where its path was followed, and its product may lie lower at another. A table of the fastest reaction's rates takes each method's own fastest at each temperature. But on a layer each reaction's way in from the gas was followed too, and gives the top where it's the harder step. A layer's loss counts from the intact layer, with any co-reactant apart. It's that of one of the better-held molecules, so a weaker one may go sooner, and the last ones later. A method that has no value for it is given r²SCAN+rVV10's in the fates. Those and the uptakes are a freshly dosed layer's, before any co-reactant. A star marks what is bound to the surface, and ·H a molecule or ligand that has taken up a hydrogen.", "rates": {"about": "Rates are by transition-state theory, from each named method's energies on r²SCAN+rVV10's structures, with a value for each temperature. The spread is the range of the methods' logarithms. rev-vdW-DF2 and optB88-vdW are close kin, so their agreement shows little. Gases are ideal, with their translation, rigid rotation, symmetry number and spin. Calculated vibrations are r²SCAN+rVV10's harmonic ones, of the whole molecule and of the surface's light atoms that it engages. A small imaginary one counts as real, and any under 50 cm⁻¹ is raised to that. Estimated vibrations come from a rule of ours, which turns a gas's rigid motions into soft vibrations and is fitted to calculated ones, so their prefactors are only typical ones. On 919 calculated states, most of them outside that fit, it misses the free energy's thermal part by 12% on average (about 13-fold in a rate at 280 °C), and by far more with bulky ligands, so it's shifted to match a like calculated state where there is one. For a bulky precursor that is bonded or reacting on an insulator's layer, that shift instead comes from fits of ours to how tightly its structure is held, made on about 4,000 calculated states. With each face left out in turn, they miss those states' thermal part by 5% on average (about threefold in a rate at 250 °C). They're less sure in the most crowded states, and at a top that is no saddle. On a conductor's layer the same fits are used, and are less sure, since they were made on insulators. They're corrected there by half of their mean miss on the clean face, for that precursor or else for others. Every site is taken to cover 0.2 nm², to match the calculated one, to ignore its neighbours and to trap each molecule that strikes it while it's empty. Desorption follows from that by detailed balance. “At once” marks a constant over kT/h, about 10¹³ s⁻¹, where this theory fails and no spread is given. A reaction's rate is how fast an unreacted site is converted for good, if that were its only reaction. A product can fall back until its by-product leaves, or until a further step uses it up, which is assumed to take a second. Only the time that a site spends unreacted is counted, so a rate can exceed that step's. A reaction with no barrier, whose product lies below the bound molecule, is taken straight from the gas, with no wait as that molecule, so its rate is an upper limit. A layer's group that leaves as a molecule counts as lost only once it's in the gas. An H atom that splits off an arriving molecule on a metal is assumed not to return. The rate includes the wait for a molecule, so it can't exceed the collisions, and methods that all reach that limit may still differ on the barrier. Tunnelling, other conformers and a weakly bound molecule's free gliding are left out, so the spread isn't the whole error. These are single steps on an ideal face, and not rates of growth.", "celsius": [150, 250, 350], "pressures_Pa": {"precursor": 10, "inhibitor": 100, "co-reactant": 100}}, "surfaces": {"TiN(100)": {"is": "bare TiN(100)", "work_function_eV": {"r²SCAN+rVV10": 2.79}}, "SiO₂": {"is": "amorphous SiO₂ with 4.1 OH per nm²", "note": "This is one patch of 1.5 nm² of one glass, whose sites differ from each other and from other patches'. It has strained small rings, and hollows about 5 Å deep.", "slab's_band_edges_from_the_vacuum_eV": {"r²SCAN+rVV10": {"highest_filled": -8.15, "lowest_empty": -1.93}, "HSE06-D3(BJ)": {"highest_filled": -9.09, "lowest_empty": -1.75}}}}, "precursor_on_the_clean_surfaces": {"TiN(100)": {"whole_molecule": {"held_by": "2 bonds between its C and the face's Ti and 4 bonds between its O and the face's Ti", "shortest_distances_Å": {"its C to the face's Ti": 2.12, "its O to the face's Ti": 2.11}, "its_most_stretched_bond": "Mo–C, by 9%", "bader_charge_of_the_bound_molecule_e": -1.31, "binding_energy_eV": {"r²SCAN+rVV10": -1.66, "rev-vdW-DF2": -1.1, "optB88-vdW": -1.33, "spread": "0.56 eV (34%)"}, "vibrations": "calculated", "desorption": {"log10_prefactor_per_second_at_250_C": 19.5, "log10_rate_constant_per_second": {"r²SCAN+rVV10": [0.3, 4.0, 6.5], "rev-vdW-DF2": [7.0, 9.4, 11.0], "optB88-vdW": [4.2, 7.2, 9.1], "spread": [6.7, 5.4, 4.5]}}}, "fastest_reaction_by_r²SCAN+rVV10_at_250_C": {"equation": "Mo(CO)₆ → Mo(CO)₅* + CO* (one of its paths)", "doubts": ["Some of these results are doubtful; see the notes after them."], "sort": "scission of its Mo–CO bond", "lengths_at_its_top_Å": {"Mo–C, parting": 2.5}, "bader_charge_of_the_gas's_atoms_at_its_end_e": -1.59, "reaction_energy_eV": {"r²SCAN+rVV10": -2.49, "rev-vdW-DF2": -1.81, "optB88-vdW": -2.11, "spread": "0.68 eV (27%)"}, "vibrations": "calculated", "log10_prefactor_per_second_at_250_C": 13.7, "notes_on_the_results": {"doubts": ["Its saddle is DFT's version of a proposed path's top, and wasn't joined to the reactants and the product, so a higher one may lie on the way.", "Its reaction energy is that of a lower form of the product, to which no way was calculated."]}}, "other_reactions": [{"equation": "Mo(CO)₆ → MoC₆O₆*, with new covalent bonds", "no_result": "DFT followed it, but its top, its product or its rate was unsound, so its values are left out. As calculated it wasn't clearly faster than those that are given, though it might be."}, {"equation": "Mo(CO)₆ → Mo(CO)₅* + CO* (one of its paths)", "doubts": ["Some of these results are doubtful; see the notes after them."], "r²SCAN+rVV10": {"reaction_energy_eV": -2.49}, "notes_on_the_results": {"doubts": ["Its saddle is very loose, or another motion's.", "Its reaction energy is that of a lower form of the product, to which no way was calculated."]}}]}, "SiO₂": {"cell": "1.45 nm², 101 atoms before the gas, 1×1 k-points and 540 eV", "whole_molecule": {"held_by": "2 hydrogen bonds between its O and the face's H", "shortest_distances_Å": {"its O to the face's H": 1.9}, "bader_charge_of_the_bound_molecule_e": 0.0, "binding_energy_eV": {"r²SCAN+rVV10": -0.76, "rev-vdW-DF2": -0.64, "optB88-vdW": -0.95, "HSE06-D3(BJ)": -0.89, "ωB97M-V": -0.78, "spread": "0.31 eV (41%)"}, "vibrations": "calculated", "desorption": {"log10_prefactor_per_second_at_250_C": 17.6, "log10_rate_constant_per_second": {"r²SCAN+rVV10": [9.9, 11.4, 12.3], "rev-vdW-DF2": [11.3, 12.5, "at once"], "optB88-vdW": [7.5, 9.5, 10.8], "HSE06-D3(BJ)": [8.3, 10.1, 11.3], "ωB97M-V": [9.6, 11.1, 12.2], "spread": [3.8, 3.0, null]}}}, "fastest_reaction_by_r²SCAN+rVV10_at_250_C": {"equation": "Mo(CO)₆ → Mo(CO)₅* + CO", "sort": "loss of its CO to the gas", "lengths_at_its_top_Å": {"Mo–C, parting": 3.02, "Mo–O, forming": 2.88}, "reaction_energy_with_the_by_product_in_the_gas_eV": {"r²SCAN+rVV10": 0.25, "rev-vdW-DF2": 0.41, "optB88-vdW": 0.06, "HSE06-D3(BJ)": 0.16, "ωB97M-V": 0.05, "spread": "0.36 eV (144%)"}, "desorption_barrier_of_the_by_product_eV": {"r²SCAN+rVV10": 0.11, "rev-vdW-DF2": 0.09, "optB88-vdW": 0.14, "HSE06-D3(BJ)": 0.12, "ωB97M-V": 0.11, "spread": "0.05 eV (45%)"}, "vibrations": "calculated", "log10_prefactor_per_second_at_250_C": 13.3}}}, "inhibitor_on_the_clean_surfaces": {"TiN(100)": {"whole_molecule": {"held_by": "1 bond between its O and the face's Ti and 1 hydrogen bond between its H and the face's N", "shortest_distances_Å": {"its O to the face's Ti": 2.18, "its H to the face's N": 1.53}, "its_most_stretched_bond": "O–H, by 11%", "bader_charge_of_the_bound_molecule_e": -0.13, "binding_energy_eV": {"r²SCAN+rVV10": -1.33, "rev-vdW-DF2": -1.13, "optB88-vdW": -1.25, "spread": "0.20 eV (15%)"}, "vibrations": "calculated", "desorption": {"log10_prefactor_per_second_at_250_C": 17.8, "log10_rate_constant_per_second": {"r²SCAN+rVV10": [2.2, 5.2, 7.2], "rev-vdW-DF2": [4.7, 7.2, 8.9], "optB88-vdW": [3.2, 6.0, 7.9], "spread": [2.5, 2.0, 1.7]}}}, "fastest_reaction_by_r²SCAN+rVV10_at_250_C": {"equation": "tBuCOOH → O₂CtBu* + H*, by O–H scission, with the H going to the face's N", "doubts": ["Some of these results are doubtful; see the notes after them."], "sort": "scission of its O–H bond at the face's N", "bader_charge_of_the_gas's_atoms_at_its_end_e": -0.39, "reaction_energy_eV": {"r²SCAN+rVV10": -2.02, "rev-vdW-DF2": -1.69, "optB88-vdW": -1.86, "spread": "0.33 eV (16%)"}, "vibrations": "calculated", "notes_on_the_results": {"doubts": ["No barrier was found on the path to its product, so its rate is an upper limit."]}}}, "SiO₂": {"cell": "1.45 nm², 101 atoms before the gas, 1×1 k-points and 540 eV", "whole_molecule": {"held_by": "2 hydrogen bonds between its O and the face's H and 1 hydrogen bond between its H and the face's O", "shortest_distances_Å": {"its O to the face's H": 1.74, "its H to the face's O": 1.83}, "bader_charge_of_the_bound_molecule_e": 0.04, "binding_energy_eV": {"r²SCAN+rVV10": -1.32, "rev-vdW-DF2": -1.24, "optB88-vdW": -1.47, "HSE06-D3(BJ)": -1.36, "ωB97M-V": -1.3, "spread": "0.23 eV (17%)"}, "vibrations": "calculated", "desorption": {"log10_prefactor_per_second_at_250_C": 18.7, "log10_rate_constant_per_second": {"r²SCAN+rVV10": [4.1, 6.9, 8.8], "rev-vdW-DF2": [5.1, 7.7, 9.5], "optB88-vdW": [2.3, 5.4, 7.6], "HSE06-D3(BJ)": [3.6, 6.5, 8.5], "ωB97M-V": [4.4, 7.1, 8.9], "spread": [2.8, 2.3, 1.9]}}}, "fastest_reaction_by_r²SCAN+rVV10_at_250_C": {"equation": "OH* + tBuCOOH → O₂CtBu* + H₂O", "doubts": ["Some of these results are doubtful; see the notes after them."], "sort": "condensation of its O–H with the face's O–H group", "lengths_at_its_top_Å": {"O–H, parting": 1.03, "Si–O, parting": 1.71, "H–O, forming": 1.47, "Si–O, forming": 1.99}, "reaction_energy_with_the_by_product_in_the_gas_eV": {"r²SCAN+rVV10": -0.14, "rev-vdW-DF2": -0.07, "optB88-vdW": -0.25, "HSE06-D3(BJ)": -0.16, "ωB97M-V": -0.2, "spread": "0.18 eV (129%)"}, "the_same_with_the_product_settled_to_a_lower_form_which_the_rates_do_not_use_eV": {"r²SCAN+rVV10": -0.32, "rev-vdW-DF2": -0.26, "optB88-vdW": -0.41, "HSE06-D3(BJ)": -0.36, "ωB97M-V": -0.37, "spread": "0.15 eV (47%)"}, "desorption_barrier_of_the_by_product_eV": {"r²SCAN+rVV10": 0.33, "rev-vdW-DF2": 0.28, "optB88-vdW": 0.33, "HSE06-D3(BJ)": 0.28, "ωB97M-V": 0.3, "spread": "0.05 eV (15%)"}, "vibrations": "calculated", "log10_prefactor_per_second_at_250_C": 12.5, "notes_on_the_results": {"doubts": ["One of its bonds parts where no saddle was located, so its saddle is that of another stage."]}}, "other_reactions": [{"equation": "tBuCOOH → O₂CtBu* + H*, by O–H scission, opening one of the face's Si–O bonds", "doubts": ["Some of these results are doubtful; see the notes after them."], "r²SCAN+rVV10": {"reaction_energy_eV": -0.81}, "notes_on_the_results": {"doubts": ["At 250 °C its product mostly falls back.", "Its reaction energy is that of a lower form of the product, to which no way was calculated."]}}]}}, "inhibitor_layers": {"TiN(100)": {"form": "a layer of C₅H₉O₂ from tBuCOOH, held by O–Ti bonds (tBuCOOH → C₅H₉O₂* + ½ H₂)", "doubts": ["Some of these results are doubtful; see the notes after them."], "molecules_in_the_cell": 7, "molecules_per_nm2": 3.9, "height_Å": 5.8, "bonds_to_the_face": {"O–Ti": {"for_each_molecule": 2.0, "mean_Å": 2.08}}, "share_of_the_face_hidden_from_above": 0.96, "widest_opening_from_above_Å": 1.2, "widest_opening_with_one_missing_Å": 2.0, "energy_of_adding_the_first_eV": {"r²SCAN+rVV10": -2.63, "rev-vdW-DF2": -2.32, "optB88-vdW": -2.52, "spread": "0.31 eV (12%)"}, "loss_by_heat": {"equation": "C₅H₉O₂* → C₅H₉O* + O*", "doubts": ["An acid's layer on a metal may also decompose by C–H scission, which wasn't searched, and so may go far sooner than this.", "Some of these results are doubtful; see the notes after them."], "reaction_energy_eV": {"r²SCAN+rVV10": 1.86, "rev-vdW-DF2": 1.93, "optB88-vdW": 1.79, "spread": "0.14 eV (8%)"}, "vibrations": "calculated and estimated", "log10_rate_of_crossing_its_top_per_molecule_per_second": {"rev-vdW-DF2": [-2.7], "optB88-vdW": [-9.0, -4.7, -1.8]}, "notes_on_the_results": {"doubts": ["By r²SCAN+rVV10 at 250 °C its product mostly falls back, so its rate of crossing is an upper limit on its decomposing by this path.", "In C₅H₉O₂* → C₅H₉O* + O* nothing was followed to the gas. Its products lie where the path ended, which may be far above their lowest places. So the molecule may decompose nearly as fast as it crosses that top.", "The layer is crowded, in that its weakest molecule gains 1.5 eV less than a lone one in r²SCAN+rVV10. Any one molecule's loss can relieve that, so a fast loss may only thin the layer."]}}, "loss_by_H₂": {"equation": "C₅H₉O₂* + H₂ → tBuCOOH + H*", "doubts": ["Some of these results are doubtful; see the notes after them."], "vibrations": "calculated", "log10_rate_per_molecule_per_second": {"r²SCAN+rVV10": [-17.7, -13.5, -10.8], "rev-vdW-DF2": [-17.9, -13.8, -11.0], "optB88-vdW": [-18.5, -14.2, -11.3], "spread": [0.8, 0.7, 0.5]}, "notes_on_the_results": {"doubts": ["A stretch of its way has no located saddle, and a higher one may lie there.", "The layer is crowded, in that its weakest molecule gains 1.5 eV less than a lone one in r²SCAN+rVV10. Any one molecule's loss can relieve that, so a fast loss may only thin the layer."]}}, "notes_on_the_results": {"doubts": ["The program warned of the cell with 1 molecule (density in vacuum).", "The program warned of the cell with 2 molecules (density in vacuum).", "The program warned of the cell with 3 molecules (density in vacuum).", "The program warned of the cell with 4 molecules (density in vacuum).", "The program warned of the cell with 5 molecules (density in vacuum).", "The program warned of the cell with 6 molecules (density in vacuum).", "The program warned of the cell with 7 molecules (density in vacuum).", "The program warned of the cell with 8 molecules (density in vacuum).", "The program warned of the layer with a hole (density in vacuum)."]}}, "SiO₂": {"form": "a layer of C₅H₉O₂ from tBuCOOH, held by O–Si bonds, in place of some of the face's OH (tBuCOOH + OH* → C₅H₉O₂* + H₂O)", "molecules_in_the_cell": 4, "molecules_per_nm2": 2.8, "height_Å": 3.9, "bonds_to_the_face": {"O–Si": {"for_each_molecule": 1.0, "mean_Å": 1.65}}, "hydrogen_bonds": {"the face's O–H to its O": {"for_each_molecule": 0.2, "mean_Å": 1.72}}, "share_of_the_face_hidden_from_above": 0.78, "widest_opening_from_above_Å": 2.5, "widest_opening_with_one_missing_Å": 5.6, "face's_protons_left_in_the_cell": {"O–H": 2}, "energy_of_adding_the_first_eV": {"r²SCAN+rVV10": -0.32, "rev-vdW-DF2": -0.27, "optB88-vdW": -0.41, "HSE06-D3(BJ)": -0.35, "ωB97M-V": -0.37, "spread": "0.14 eV (44%)"}, "loss_by_heat": {"equation": "C₅H₉O₂* + H* → tBuCOOH", "doubts": ["Some of these results are doubtful; see the notes after them."], "reaction_energy_with_the_by_product_in_the_gas_eV": {"r²SCAN+rVV10": 1.79, "rev-vdW-DF2": 1.45, "optB88-vdW": 1.68, "HSE06-D3(BJ)": 1.74, "ωB97M-V": 1.8, "spread": "0.35 eV (20%)"}, "vibrations": "calculated", "log10_rate_per_molecule_per_second": {"r²SCAN+rVV10": [-2.2, 1.2, 3.2], "rev-vdW-DF2": [1.3, 3.7, 5.3], "optB88-vdW": [-0.8, 2.8, 4.9], "HSE06-D3(BJ)": [-1.8, 1.3, 3.3], "ωB97M-V": [-2.3, 1.2, 3.3], "spread": [3.6, 2.5, 2.1]}, "notes_on_the_results": {"doubts": ["The step C₅H₉O₂* + H* → tBuCOOH uses up a cell's 2 remaining acidic H, so by itself it can take at most 2 of its 4 molecules, and only thins the layer.", "The layer is crowded, in that its weakest molecule gains 0.4 eV less than a lone one in r²SCAN+rVV10. Any one molecule's loss can relieve that, so a fast loss may only thin the layer."]}}, "loss_by_H₂": {"equation": "C₅H₉O₂* + H₂ → tBuCOOH + H*", "doubts": ["Some of these results are doubtful; see the notes after them."], "vibrations": "calculated", "log10_rate_per_molecule_per_second": {"r²SCAN+rVV10": [-16.5, -12.8, -10.2], "rev-vdW-DF2": [-15.2, -11.7, -9.3], "optB88-vdW": [-16.2, -12.5, -10.0], "HSE06-D3(BJ)": [-16.3, -12.6, -10.1], "ωB97M-V": [-18.4, -14.3, -11.5], "spread": [3.2, 2.6, 2.2]}, "notes_on_the_results": {"doubts": ["The layer is crowded, in that its weakest molecule gains 0.4 eV less than a lone one in r²SCAN+rVV10. Any one molecule's loss can relieve that, so a fast loss may only thin the layer."]}}}}, "precursor_on_a_full_layer": {"TiN(100)": {"cell": "1.78 nm², with 272 atoms in the slab and its layer, 2×2 k-points and a cutoff of 540 eV", "not_searched": ["The clean face's reaction Mo(CO)₆ → MoC₆O₆*, with new covalent bonds wasn't searched here."], "whole_molecule": {"held_by": "no bond or hydrogen bond, going by distances", "shortest_distances_Å": {"its O to an inhibitor's H": 2.58}, "height_of_its_Mo_above_the_undisturbed_layer's_highest_heavy_atom_Å": 3.7, "bader_charge_of_the_bound_molecule_e": -0.02, "binding_energy_eV": {"r²SCAN+rVV10": -0.42, "rev-vdW-DF2": -0.33, "optB88-vdW": -0.53, "spread": "0.20 eV (48%)"}, "vibrations": "estimated", "desorption": {"log10_rate_constant_per_second": {"r²SCAN+rVV10": [12.7, "at once", "at once"], "rev-vdW-DF2": ["at once", "at once", "at once"], "optB88-vdW": [11.5, 12.4, 13.1]}}}, "notes_on_the_results": {"doubts": ["The search met a form of the layer that lies 0.20 eV below the one that it was given, and its energies count from that."]}}, "SiO₂": {"note": "These take the layer as given, though r²SCAN+rVV10 doesn't show it to stay at 250 or 350 °C.", "cell": "1.45 nm², with 157 atoms in the slab and its layer, 1×1 k-points and a cutoff of 540 eV", "whole_molecule": {"held_by": "no bond or hydrogen bond, going by distances", "shortest_distances_Å": {"its O to the face's O": 2.96}, "height_of_its_Mo_above_the_undisturbed_layer's_highest_heavy_atom_Å": 1.3, "bader_charge_of_the_bound_molecule_e": -0.03, "binding_energy_eV": {"r²SCAN+rVV10": -0.55, "rev-vdW-DF2": -0.48, "optB88-vdW": -0.74, "HSE06-D3(BJ)": -0.57, "ωB97M-V": -0.6, "spread": "0.26 eV (47%)"}, "vibrations": "estimated", "desorption": {"log10_prefactor_per_second_at_250_C": 16.4, "log10_rate_constant_per_second": {"r²SCAN+rVV10": [11.2, 12.2, 12.9], "rev-vdW-DF2": [12.1, 12.9, "at once"], "optB88-vdW": [8.9, 10.4, 11.3], "HSE06-D3(BJ)": [10.9, 12.0, 12.7], "ωB97M-V": [10.6, 11.7, 12.5], "spread": [3.2, 2.5, null]}}}, "fastest_reaction_by_r²SCAN+rVV10_at_250_C": {"equation": "[C₅H₉O₂]* + Mo(CO)₆ → [C₅H₉O₂]Mo(CO)₅* + CO, where the inhibitor's group is in square brackets", "sort": "an attack at a lone pair of the inhibitor's O", "lengths_at_its_top_Å": {"Mo–C, parting": 2.94, "Mo–O, forming": 2.77}, "reaction_energy_with_the_by_product_in_the_gas_eV": {"r²SCAN+rVV10": 0.55, "rev-vdW-DF2": 0.68, "optB88-vdW": 0.34, "HSE06-D3(BJ)": 0.54, "ωB97M-V": 0.39, "spread": "0.34 eV (62%)"}, "desorption_barrier_of_the_by_product_eV": "The products lie under 0.1 eV higher apart than where the path ended, which may be a strained state.", "vibrations": "calculated and estimated", "log10_prefactor_per_second_at_250_C": 12.7}, "other_reactions": [{"equation": "Mo(CO)₆ → Mo(CO)₅* + CO", "r²SCAN+rVV10": {"reaction_energy_with_the_by_product_in_the_gas_eV": 1.3}}]}}, "precursor_on_a_layer_with_one_molecule_missing": {"TiN(100)": {"cell": "1.78 nm², with 256 atoms in the slab and its layer, 2×2 k-points and a cutoff of 540 eV", "not_searched": ["The clean face's reaction Mo(CO)₆ → MoC₆O₆*, with new covalent bonds wasn't searched here."], "whole_molecule": {"held_by": "no bond or hydrogen bond, going by distances", "shortest_distances_Å": {"its O to an inhibitor's H": 2.48}, "height_of_its_Mo_above_the_undisturbed_layer's_highest_heavy_atom_Å": 2.7, "bader_charge_of_the_bound_molecule_e": -0.04, "binding_energy_eV": {"r²SCAN+rVV10": -0.42, "rev-vdW-DF2": -0.3, "optB88-vdW": -0.55, "spread": "0.25 eV (60%)"}, "vibrations": "estimated", "desorption": {"log10_rate_constant_per_second": {"r²SCAN+rVV10": [12.7, "at once", "at once"], "rev-vdW-DF2": ["at once", "at once", "at once"], "optB88-vdW": [11.2, 12.2, 12.9]}}}, "fastest_reaction_by_r²SCAN+rVV10_at_250_C": {"equation": "Mo(CO)₆ → Mo(CO)₅* + CO*", "sort": "scission of its Mo–CO bond", "lengths_at_its_top_Å": {"Mo–C, parting": 2.42}, "reaction_energy_eV": {"r²SCAN+rVV10": 0.21, "rev-vdW-DF2": 0.38, "optB88-vdW": 0.11, "spread": "0.27 eV (129%)"}, "vibrations": "estimated", "log10_prefactor_per_second_at_250_C": 9.7}}, "SiO₂": {"note": "These take the layer as given, though r²SCAN+rVV10 doesn't show it to stay at 250 or 350 °C.", "cell": "1.45 nm², with 143 atoms in the slab and its layer, 1×1 k-points and a cutoff of 540 eV", "whole_molecule": {"held_by": "no bond or hydrogen bond, going by distances", "shortest_distances_Å": {"its O to the face's H": 2.53}, "height_of_its_Mo_above_the_undisturbed_layer's_highest_heavy_atom_Å": -0.5, "bader_charge_of_the_bound_molecule_e": -0.02, "binding_energy_eV": {"r²SCAN+rVV10": -0.66, "rev-vdW-DF2": -0.58, "optB88-vdW": -0.92, "HSE06-D3(BJ)": -0.74, "ωB97M-V": -0.72, "spread": "0.34 eV (52%)"}, "vibrations": "estimated", "desorption": {"log10_prefactor_per_second_at_250_C": 16.4, "log10_rate_constant_per_second": {"r²SCAN+rVV10": [9.8, 11.1, 11.9], "rev-vdW-DF2": [10.9, 12.0, 12.7], "optB88-vdW": [6.8, 8.7, 9.9], "HSE06-D3(BJ)": [8.9, 10.3, 11.3], "ωB97M-V": [9.2, 10.6, 11.5], "spread": [4.1, 3.3, 2.8]}}}, "other_reactions": [{"equation": "Mo(CO)₆ → Mo(CO)₅* + CO", "r²SCAN+rVV10": {"reaction_energy_with_the_by_product_in_the_gas_eV": 0.61}}]}}, "comparison": {"about": "These are calculated steps on ideal slabs, and no forecast of whether or where a film grows, even where the methods agree. A rule that we built on such steps called 22 of 50 published cases of selective deposition rightly (44%), where always saying “no selectivity” gets 25. What follows comes from the same states as the rates above. The precursor's uptake is how often an empty site gains it for at least a second. Where the bound molecule stays that long, every collision is assumed to count, less any that a calculated saddle before that state turns back. Otherwise it's the collisions times the chance of its likeliest reaction that leaves its central atom there. It has a range where a product can fall back or carry that atom off, or where the whole molecule, if it ignored its neighbours, would fill most sites but leaves within a second, as the further step that uses that state up takes a second or no time. Where r²SCAN+rVV10 has a by-product leave within that second, its calculated exit is the further step, and gives no range. By our own criterion the inhibitor stays where a lone molecule takes the layer's form within 100 s at 100 Pa, and then can't return to the gas within a second. A form that loses an H to a metal, or an acidic one to a bare metallic nitride's N or a metal's adsorbed O (whose hop to the metal is assumed), stays instead unless it's over 0.2 eV uphill in free energy, with that H adsorbed or gone as H₂ at 0.1 Pa, and always where we lack the H's energy. The layer is then taken to be complete, unless heat removes one of its molecules, or takes one over the top of a scission on a metal (other than a β hydrogen's), within a second, which may only thin it, and the precursor then has no rate. Nor has it where a form that wouldn't last crosses such a top, or loses one of two fragments other than H, sooner than it returns to the gas. Otherwise, where no form stays the surface is taken to be clean, though a few molecules may still break there, and where only another form does, whose layer wasn't calculated, the precursor has no rate. A layer is full by our own cut-off on what a further molecule gains, and a missing molecule's site is as it was before the inhibitor came. Further bonds, cross-links and reactions of a molecule's leftover ligands are left out, and only a few sorts of loss were searched. A form that has given off a by-product is assumed not to return, though on a hydroxylated oxide it might, by taking a neighbouring OH's proton.", "the_inhibitor's_fate": {"TiN(100)": {"note": "These leave out a possible way of decomposing, which wasn't searched.", "r²SCAN+rVV10": ["stays", "stays", "stays"], "rev-vdW-DF2": ["stays", "stays but may not fill its layer", "stays but may not fill its layer"], "optB88-vdW": ["stays", "stays", "stays"]}, "SiO₂": {"r²SCAN+rVV10": ["stays", "is thinned by heat", "is thinned by heat"], "rev-vdW-DF2": ["is thinned by heat", "is thinned by heat", "is thinned by heat"], "optB88-vdW": ["reacts too slowly to stay", "is thinned by heat", "is thinned by heat"], "HSE06-D3(BJ)": ["reacts too slowly to stay", "is thinned by heat", "is thinned by heat"], "ωB97M-V": ["stays", "is thinned by heat", "is thinned by heat"]}}, "log10_of_the_precursor's_uptake_on_TiN(100)_over_that_on_SiO₂": {"without the inhibitor": {"r²SCAN+rVV10": [9.9, 8.8, 7.8], "rev-vdW-DF2": [11.5, "7.5 to 9.5", "3.9 to 7.8"], "optB88-vdW": [7.1, 6.4, "3.2 to 6.1"], "spread": [4.4, 3.1, 4.6]}}, "at_250_C": {"the inhibitor": "By r²SCAN+rVV10, on TiN(100) the inhibitor stays, and on SiO₂ it is thinned by heat. On TiN(100) the layer may decompose far sooner than calculated, by a scission that wasn't searched. On SiO₂ heat removes a better-held molecule of the layer in about 10^-1 s (C₅H₉O₂* + H* → tBuCOOH, +1.8 eV), but that uses up the acidic H, and so only thins it. What that leaves can differ from the calculated gap.", "without the inhibitor": "By r²SCAN+rVV10, on TiN(100) the precursor is taken up by reacting (Mo(CO)₆ → Mo(CO)₅* + CO* (one of its paths)), at about 10^4 s⁻¹. On TiN(100) part of that reaction's way has no calculated top, so the rate may be too high. On SiO₂ the precursor is taken up by reacting (Mo(CO)₆ → Mo(CO)₅* + CO), at about 10^-5 s⁻¹. Its calculated uptake is at least tenfold faster on TiN(100) by all 3 methods."}}, "run_times": {"about": "Measured hours of all the calculations that this pair draws on, most of which other records share. A card is a GPU.", "programs": ["dft", "dft", "PET-MAD-S 1.6.0", "dft-python", "simple-dftd3 1.7"], "r²SCAN+rVV10": {"core_hours": 3164.35}, "rev-vdW-DF2": {"core_hours": 153.02}, "optB88-vdW": {"core_hours": 202.93}, "HSE06-D3(BJ)": {"core_hours": 48.63, "card_hours": 0.1}, "ωB97M-V": {"core_hours": 123.25, "card_hours": 0.2}, "searches, and other runs": {"core_hours": 1195.88, "card_hours": 0.33}}}